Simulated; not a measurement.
{"formula": "LaAsO4", "space_group": "P2_1/c", "property": "dielectric response", "method": {"name": "r²SCAN perturbation theory, at 0 K", "program": "dft", "known_error": "In our tests against measurements, in r²SCAN, electronic permittivities of main-group and closed-shell compounds were typically 4% too high (65 crystals), and static ones under 20 were 4% off (85, mostly measured at room temperature)."}, "notes": ["The indices and the reflectance, at normal incidence, hold well below the gap and above the vibrations, and the polarisability is by Clausius and Mossotti's relation. A single permittivity is a mean over directions, and the single index and the reflectance follow from the mean electronic permittivity. The principal indices are listed lowest first, and the birefringence is their spread.", "Tensors have x along a and y in the plane of a and b, and a Born tensor is that of the atom at its site's listed position, with a row for each direction of the field. An element's sites are numbered in the structure's order.", "The listed frequencies are harmonic, at Γ and transverse, with each degenerate set given once. Stability away from Γ wasn't calculated.", "The remaining notes are on the crystal's structure and ground state.", "The gap in r²SCAN is typically 20 to 30% too narrow, by our tests."], "values": {"static_permittivity": 13.3, "electronic_permittivity": 3.58, "ionic_permittivity": 9.67, "refractive_index": 1.89, "principal_refractive_indices": [1.874, 1.874, 1.93], "birefringence": 0.056, "reflectance_below_the_gap": 0.095, "electronic_polarisability_Å3_per_formula_unit": 9.21, "static_permittivity_tensor": [[14.7, 0, 0], [0, 12.2, 0], [0, 0, 12.8]], "electronic_permittivity_tensor": [[3.72, 0, 0], [0, 3.51, 0], [0, 0, 3.51]], "born_charges_e": [{"site": "La", "mean": 4.31, "tensor": [[4.2, 0.35, -0.08], [0.03, 4.39, -0.08], [-0.1, -0.2, 4.34]]}, {"site": "As", "mean": 3.56, "tensor": [[4.02, -0.03, -0.02], [-0.03, 3.36, 0.13], [0.01, 0.06, 3.3]]}, {"site": "O1", "mean": -2.0, "tensor": [[-1.76, -0.41, -0.12], [-0.45, -2.3, -0.07], [-0.09, 0.02, -1.94]]}, {"site": "O2", "mean": -1.98, "tensor": [[-2.26, 0.31, 0.09], [0.39, -2.55, -0.19], [0.1, -0.32, -1.14]]}, {"site": "O3", "mean": -1.97, "tensor": [[-2.12, 0.26, 0.27], [0.21, -1.63, -0.59], [0.31, -0.49, -2.15]]}, {"site": "O4", "mean": -1.93, "tensor": [[-2.09, 0.03, -0.15], [0.06, -1.29, 0.55], [-0.22, 0.54, -2.41]]}], "infrared_active_frequencies_cm-1": [81, 91, 109, 128, 132, 151, 155, 167, 175, 178, 206, 214, 216, 243, 243, 294, 313, 338, 375, 396, 399, 430, 430, 444, 472, 773, 785, 802, 806, 834, 835, 851, 866], "permittivity_that_each_adds": [0.14, 0.85, 0.21, 0.14, 1.29, 0.76, 0.32, 0.78, 1.32, 1.47, 0.0, 0.17, 0.0, 0.04, 0.0, 0.0, 0.07, 0.44, 0.3, 0.23, 0.04, 0.04, 0.42, 0.05, 0.0, 0.23, 0.04, 0.19, 0.0, 0.01, 0.01, 0.12, 0.0], "other_optical_frequencies_cm-1": [73, 79, 91, 102, 114, 120, 127, 132, 149, 150, 151, 175, 183, 194, 205, 223, 241, 259, 309, 324, 355, 380, 405, 405, 419, 436, 448, 468, 793, 806, 810, 831, 832, 835, 851, 860], "highest_polar_longitudinal_frequency_cm-1": 911}, "structure": {"cell": {"a": 6.777, "b": 7.234, "c": 8.448, "beta": 126.32}, "sites": [["La", "4e", 0.1829, 0.1544, 0.2823], ["As", "4e", 0.3094, 0.6632, 0.1958], ["O", "4e", 0.1067, 0.6597, 0.6103], ["O", "4e", 0.1791, 0.0019, 0.7471], ["O", "4e", 0.3416, 0.6086, 0.0174], ["O", "4e", 0.3986, 0.2142, 0.1195]], "relaxed_in": "r²SCAN", "starting_structure": "a calculated one from the Materials Project"}, "ground_state": {"method": "r²SCAN", "program": "dft", "energy_above_hull_meV_per_atom": 0, "magnetic_order": "none"}, "notes_on_the_results": {"notes": ["Of the 9.67 that the ions add to the mean permittivity, 1.47 comes from the vibration at 178 cm⁻¹ (kinetic energy 55% La and 36% O), 1.32 from that at 175 cm⁻¹ (39% La, 35% O and 27% As) and 1.29 from that at 132 cm⁻¹ (63% O, 25% La and 12% As). The lowest vibration that adds 0.1 or more is at 81 cm⁻¹ (75% La, 14% O and 11% As), and adds 0.14. The polar vibrations' mean frequency, weighted by what each adds and taken over inverse squares, is 155 cm⁻¹.", "The lowest optical vibration's kinetic energy is 62% La and 30% O, and the highest one's 82% O and 18% As.", "The structure's symmetry forbids piezoelectricity."]}, "run_times": {"this_property": ["r²SCAN DFPT Γ-point phonons, permittivity and Born charges with their ground state (24 atoms, 36 k-points, further k-points of its own for the field's response): 68 s on 16 vCPUs (AMD EPYC)."]}}